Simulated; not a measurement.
{"formula": "Sr2AgBi", "space_group": "Fm-3m", "property": "band gap", "method": {"name": "HSE06, without phonons or spin–orbit coupling, but for the values that name the coupling", "program": "dft", "known_error": "In our tests on 80 compounds of Cu or Ag, HSE06 missed the measured gap by 0.35 eV on average, and was usually too narrow."}, "notes": ["The change that spin–orbit coupling makes to the gap is from HSE06 made self-consistent with it."], "caution": "Some of these results are doubtful; see the notes after them.", "values": {"band_gap_eV": 0.06, "gap_type": "direct", "valence_top_at": "L", "conduction_bottom_at": "L", "least_direct_gap_eV": 0.06, "band_gap_with_spin_orbit_eV": 0.0}, "structure": {"cell": {"a": 7.978}, "sites": [["Sr", "8c", 0.25, 0.25, 0.25], ["Ag", "4a", 0, 0, 0], ["Bi", "4b", 0.5, 0.5, 0.5]], "relaxed_in": "r²SCAN+rVV10", "starting_structure": "a calculated one from the Alexandria database"}, "ground_state": {"method": "r²SCAN+rVV10", "program": "dft", "energy_above_hull_meV_per_atom": 78, "band_gap_eV": 0.09, "band_gap_with_spin_orbit_eV": 0.0, "magnetic_order": "none"}, "notes_on_the_results": {"notes": ["With the coupling, any gap is under 0.05 eV."]}, "run_times": {"this_property": ["HSE06 single point with band energies, 4 runs (4 atoms, 5×5×5 k-mesh): from 12 s (bands at 2 k-points) to 12 s (bands at 3 k-points) on 16 vCPUs (AMD EPYC), summing to 48 s.", "HSE06+SOC single point with band energies (4 atoms, 5×5×5 k-mesh, bands at 1 k-point): 44 s on 16 vCPUs (AMD EPYC).", "Together these used 25 vCPU-minutes."]}}